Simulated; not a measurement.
{"material": "Al0.67Sc0.33N with Ge on 12.5% of the cation sites and compensating vacancies on 4.17% of the cation sites, stress-free", "series": ["Wurtzites with 6 Ge on cation sites and 2 cation vacancies, in a cell of 48 formula units, stress-free: the host changes", "Al0.67Sc0.33N with 6 X on cation sites and 2 cation vacancies, in a cell of 48 formula units, stress-free: the element X changes", "Al0.67Sc0.33N with 3n Ge on cation sites and n cation vacancies, in a cell of 48 formula units, stress-free: the number n changes"], "method": "Plane-wave PAW DFT in our DFT code, with static nuclei, in a neutral periodic cell of 48 formula units, Al24Sc16Ge6N48. Structures were searched with the learned potential PET-MAD, which also proposed the steps, and relaxed on r²SCAN+rVV10's forces at the k-point (¼, ¼, ¼). Values in r²SCAN, PBEsol and LDA are each relaxed again in that functional, on its own lattice, and HSE06's are single points on the r²SCAN+rVV10 structures. Energies, gaps and charges are taken on four k-points that include Γ, after a search for lower electronic states, which also tries spin in the main method, and in the others if the gap is narrow. A gap is between the last filled and the first empty level there, a defect's included. The smooth cutoff is centred at 570 eV, or 510 eV in HSE06. The cell's size and c/a are free, and it keeps its hexagonal or cubic shape. The cations are in one fixed quasi-random arrangement. Coordinations are Hoppe's effective ones, with their weighted bond lengths. PET-MAD tried each compensating vacancy or guest anion on each site in turn, separately in each stress-free phase. The layered structure is the wurtzite's own cell, relaxed with each column's mean buckling held at zero, so it needn't be a minimum. Rock salt and zinc blende have a quasi-random arrangement of their own. Two cells' levels are lined up by the mean electrostatic potential at their N atoms. There is no vibrational, surface or interface energy.", "known_errors": ["The checks against measurements give mean differences, for r²SCAN+rVV10 unless another method is named. Our marks were set beforehand. A value's is in brackets, and changes between compositions or stresses have to be within 50% of their size, with 80% going the right way.", "The lattice constant a, against AlScN and GaScN films: 0.8% off on 13 values (mark 1%); the changes are 31% off; 9 of 9 go the right way. This met our marks.", "The ratio c/a, against AlScN, AlBN, GaScN and ZnMgO films: 0.9% off on 20 values (mark 1.5%); the changes are 33% off; 12 of 12 go the right way. This met our marks.", "The HSE06 gap, against AlScN, AlBN, AlYN and ZnMgO films: 12% off on 13 values (mark 10%); the changes are 39% off; 7 of 8 go the right way. This missed our marks.", "The dopant's share past which rock salt is lower than wurtzite, against where it first appears in films: 33% off on 4 values (mark 25%). This missed our marks. It's 49% against 35 to 40% in AlScN, 37% against 58% in ZnMgO, and 19% against 30% in AlCrN.", "Other dopants weren't checked, nor the effects of vacancies or strain.", "VASP's r²SCAN+rVV10 differs by 1% on 7 energies (of 339 meV per formula unit on average).", "In undoped crystals, on 33 energies (of 350 meV per formula unit on average), the differences from the RPA are 3% for r²SCAN+rVV10, 5% for r²SCAN, 9% for PBEsol, 6% for LDA and 4% for HSE06.", "A doped cell's stress-free phases are searched twice, the second time harder. So a lower form may remain.", "Another quasi-random arrangement of the dopants changed 36 energies between phases by 5% on average, and 27 meV per formula unit at most."], "energy_over_the_wurtzite_phase_meV_per_formula_unit": {"layered hexagonal (held flat)": {"r²SCAN+rVV10": 111.3, "r²SCAN": 122.2, "PBEsol": 76.9, "LDA": 68.8, "HSE06": 112.6, "methods_agree_on_the_sign": "yes"}, "rock salt": {"r²SCAN+rVV10": 127.0, "r²SCAN": 173.5, "PBEsol": 60.7, "LDA": 37.3, "HSE06": 149.6, "methods_agree_on_the_sign": "yes"}, "zinc blende": {"r²SCAN+rVV10": 99.4, "r²SCAN": 97.2, "PBEsol": 96.2, "LDA": 100.6, "HSE06": 102.2, "methods_agree_on_the_sign": "yes"}}, "lowest_of_these": {"r²SCAN+rVV10": "wurtzite", "r²SCAN": "wurtzite", "PBEsol": "wurtzite", "LDA": "wurtzite", "HSE06": "wurtzite"}, "changes": {"from": "AlN with Sc on 33.3% of the cation sites, stress-free", "the layered hexagonal (held flat) phase's energy over the wurtzite phase's, in meV per formula unit": {"r²SCAN+rVV10": 35.7, "r²SCAN": 35.9, "PBEsol": 36.2, "LDA": 37.8, "HSE06": 38.5, "methods_agree_on_the_sign": "yes"}, "the rock salt phase's energy over the wurtzite phase's, in meV per formula unit": {"r²SCAN+rVV10": 25.1, "r²SCAN": 26.1, "PBEsol": 34.3, "LDA": 34.0, "HSE06": 40.6, "methods_agree_on_the_sign": "yes"}, "the zinc blende phase's energy over the wurtzite phase's, in meV per formula unit": {"r²SCAN+rVV10": -4.2, "r²SCAN": -4.9, "PBEsol": -2.7, "LDA": -2.6, "HSE06": -4.7, "methods_agree_on_the_sign": "yes"}, "the wurtzite phase's gap, in eV": {"r²SCAN+rVV10": -1.07, "r²SCAN": -1.1, "PBEsol": -0.99, "LDA": -0.88, "HSE06": -1.15, "methods_agree_on_the_sign": "yes"}, "the wurtzite phase's last filled and first empty levels, in eV": {"HSE06": [1.19, 0.04]}}, "phases": {"wurtzite": {"search": "PET-MAD relaxed 171 starts, of which 162 kept this phase, and r²SCAN+rVV10 refined 14.", "r²SCAN+rVV10": {"a_A": 3.271, "c_A": 5.017, "c_over_a": 1.534, "mean_u": 0.3982, "least_and_most_buckling_of_a_column_A": [0.01, 0.67], "volume_per_cation_site_A3": 23.25, "by_element": {"Al": {"coordination": 3.9, "bond_A": 1.903, "bader_charge_e": 2.49}, "Sc": {"coordination": 4.0, "bond_A": 2.079, "bader_charge_e": 1.89}, "Ge": {"coordination": 3.9, "bond_A": 1.876, "bader_charge_e": 2.05}, "N": {"coordination": 3.6, "bond_A": 1.938, "bader_charge_e": -2.13}}}, "r²SCAN": {"a_A": 3.275, "c_A": 5.034}, "PBEsol": {"a_A": 3.277, "c_A": 5.006}, "LDA": {"a_A": 3.252, "c_A": 4.955}, "gap_eV": {"r²SCAN+rVV10": 2.63, "r²SCAN": 2.65, "PBEsol": 2.2, "LDA": 2.26, "HSE06": 3.43}, "lowest_sites_found": [{"what": "cation vacancy", "bonded_sites": ["N", "N", "N", "N"], "nearest_dopant_A": 3.1, "nearest_vacancy_A": 6.0}, {"what": "cation vacancy", "bonded_sites": ["N", "N", "N", "N"], "nearest_dopant_A": 3.1, "nearest_vacancy_A": 6.0}]}, "layered hexagonal (held flat)": {"r²SCAN+rVV10": {"a_A": 3.438, "c_A": 4.312, "c_over_a": 1.254, "mean_u": 0.5, "least_and_most_buckling_of_a_column_A": [0.0, 0.0], "volume_per_cation_site_A3": 22.07, "by_element": {"Al": {"coordination": 4.5, "bond_A": 1.971, "bader_charge_e": 2.51}, "Sc": {"coordination": 4.8, "bond_A": 2.107, "bader_charge_e": 1.89}, "Ge": {"coordination": 4.2, "bond_A": 1.925, "bader_charge_e": 2.07}, "N": {"coordination": 4.2, "bond_A": 2.002, "bader_charge_e": -2.14}}}, "r²SCAN": {"a_A": 3.443, "c_A": 4.321}, "PBEsol": {"a_A": 3.444, "c_A": 4.299}, "LDA": {"a_A": 3.417, "c_A": 4.259}, "gap_eV": {"r²SCAN+rVV10": 2.25, "r²SCAN": 2.26, "PBEsol": 1.81, "LDA": 1.83, "HSE06": 3.06}, "last_filled_and_first_empty_levels'_shifts_from_the_wurtzite_phase_eV": {"HSE06": [0.23, -0.14]}}, "rock salt": {"search": "PET-MAD relaxed 171 starts, of which 171 kept this phase, and r²SCAN+rVV10 refined 7.", "r²SCAN+rVV10": {"a_A": 4.23, "volume_per_cation_site_A3": 18.93, "by_element": {"Al": {"coordination": 5.7, "bond_A": 2.059, "bader_charge_e": 2.52}, "Sc": {"coordination": 5.9, "bond_A": 2.17, "bader_charge_e": 1.9}, "Ge": {"coordination": 5.6, "bond_A": 2.038, "bader_charge_e": 2.06}, "N": {"coordination": 5.5, "bond_A": 2.089, "bader_charge_e": -2.15}}}, "r²SCAN": {"a_A": 4.237}, "PBEsol": {"a_A": 4.229}, "LDA": {"a_A": 4.194}, "gap_eV": {"r²SCAN+rVV10": 1.8, "r²SCAN": 1.82, "PBEsol": 1.33, "LDA": 1.27, "HSE06": 2.62}, "last_filled_and_first_empty_levels'_shifts_from_the_wurtzite_phase_eV": {"HSE06": [0.01, -0.8]}, "lowest_sites_found": [{"what": "cation vacancy", "bonded_sites": ["N", "N", "N", "N", "N", "N"], "nearest_dopant_A": 3.0, "nearest_vacancy_A": 5.2}, {"what": "cation vacancy", "bonded_sites": ["N", "N", "N", "N", "N", "N"], "nearest_dopant_A": 3.0, "nearest_vacancy_A": 5.2}]}, "zinc blende": {"search": "PET-MAD relaxed 171 starts, of which 171 kept this phase, and r²SCAN+rVV10 refined 6.", "r²SCAN+rVV10": {"a_A": 4.55, "volume_per_cation_site_A3": 23.55, "by_element": {"Al": {"coordination": 3.9, "bond_A": 1.904, "bader_charge_e": 2.48}, "Sc": {"coordination": 3.9, "bond_A": 2.073, "bader_charge_e": 1.87}, "Ge": {"coordination": 3.9, "bond_A": 1.876, "bader_charge_e": 2.03}, "N": {"coordination": 3.6, "bond_A": 1.94, "bader_charge_e": -2.12}}}, "r²SCAN": {"a_A": 4.558}, "PBEsol": {"a_A": 4.553}, "LDA": {"a_A": 4.515}, "gap_eV": {"r²SCAN+rVV10": 2.22, "r²SCAN": 2.25, "PBEsol": 1.84, "LDA": 1.85, "HSE06": 2.95}, "last_filled_and_first_empty_levels'_shifts_from_the_wurtzite_phase_eV": {"HSE06": [-0.08, -0.55]}, "lowest_sites_found": [{"what": "cation vacancy", "bonded_sites": ["N", "N", "N", "N"], "nearest_dopant_A": 3.2, "nearest_vacancy_A": 5.6}, {"what": "cation vacancy", "bonded_sites": ["N", "N", "N", "N"], "nearest_dopant_A": 3.2, "nearest_vacancy_A": 5.6}]}}, "r²SCAN+rVV10_structure_of_the_wurtzite_phase": {"cell_A": [[9.814, 0.0, 0.0], [0.0, 11.332, 0.0], [0.0, 0.0, 10.033]], "fractional_positions": {"Al": "0.9968 0.0081 0.0024; 0.1619 0.2346 0.0001; 0.9997 0.1608 0.2497; 0.9955 0.0050 0.5057; 0.9914 0.1667 0.7549; 0.1574 0.9257 0.2587; 0.9957 0.6672 0.7455; 0.1599 0.9188 0.7528; 0.3328 0.1654 0.2616; 0.5098 0.4080 0.2700; 0.5101 0.2476 0.5014; 0.5031 0.7516 0.9990; 0.5124 0.9181 0.2606; 0.5086 0.7499 0.5079; 0.5077 0.9098 0.7481; 0.8311 0.2453 0.0033; 0.6706 0.1638 0.2601; 0.6708 0.0000 0.5071; 0.8293 0.2504 0.5020; 0.6695 0.1652 0.7520; 0.8355 0.9236 0.2583; 0.6825 0.4965 0.5059; 0.6723 0.6663 0.7518; 0.8383 0.9237 0.7492", "Sc": "0.1765 0.4129 0.2217; 0.9992 0.5017 0.9788; 0.1541 0.7596 0.9997; 0.1623 0.7536 0.4960; 0.3364 0.9938 0.0021; 0.4936 0.2590 0.0013; 0.3378 0.9924 0.4869; 0.3295 0.1600 0.7345; 0.4999 0.4172 0.7298; 0.3396 0.6707 0.2281; 0.3250 0.4974 0.4709; 0.3309 0.6645 0.7641; 0.6717 0.0044 0.9984; 0.8458 0.4132 0.2567; 0.8286 0.7575 0.9952; 0.6683 0.6644 0.2486", "Ge": "0.1528 0.2554 0.4968; 0.1605 0.4110 0.7640; 0.9942 0.6763 0.2615; 0.8351 0.4141 0.7517; 0.6542 0.4940 0.9992; 0.8282 0.7545 0.5055", "N": "0.9957 0.0012 0.1949; 0.1674 0.2245 0.1887; 0.9940 0.1654 0.4438; 0.1588 0.3965 0.4227; 0.9986 0.0071 0.6929; 0.1429 0.2551 0.6873; 0.9927 0.1670 0.9426; 0.1585 0.3899 0.9482; 0.0035 0.5282 0.1867; 0.1496 0.7633 0.2147; 0.9788 0.6794 0.4452; 0.1482 0.9299 0.4441; 0.9975 0.4970 0.7366; 0.1519 0.7565 0.7064; 0.9889 0.6744 0.9290; 0.1523 0.9338 0.9404; 0.3383 0.9971 0.2245; 0.5016 0.2445 0.2174; 0.3288 0.1774 0.4584; 0.5196 0.4112 0.4653; 0.3351 0.9789 0.6983; 0.5122 0.2376 0.6897; 0.3242 0.1645 0.9391; 0.5103 0.4218 0.9289; 0.3547 0.4953 0.2487; 0.5156 0.7678 0.1859; 0.3483 0.6837 0.4466; 0.5243 0.9082 0.4487; 0.3062 0.4898 0.6913; 0.5168 0.7476 0.6962; 0.3354 0.6882 0.9681; 0.5114 0.9062 0.9342; 0.6715 0.0023 0.2084; 0.8359 0.2349 0.1917; 0.6706 0.1597 0.4505; 0.8164 0.4016 0.4477; 0.6720 0.0005 0.6981; 0.8324 0.2516 0.6956; 0.6729 0.1751 0.9381; 0.8149 0.4076 0.9446; 0.6594 0.4874 0.1865; 0.8413 0.7634 0.2029; 0.6719 0.6656 0.4573; 0.8331 0.9191 0.4518; 0.6913 0.5080 0.6936; 0.8327 0.7557 0.6957; 0.6576 0.6550 0.9439; 0.8468 0.9278 0.9343"}}, "run_times": ["one phase's search with PET-MAD, and its r²SCAN+rVV10 relaxations in our DFT code, 6 runs (94 atoms): 322 to 1,131 s each on 8 vCPUs (AMD EPYC).", "one route's r²SCAN+rVV10 relaxations and elastic bands in our DFT code, with starts and steps from PET-MAD (94 atoms): 854 s on 8 vCPUs (AMD EPYC).", "r²SCAN+rVV10 single points in our DFT code, with a search for lower electronic states and Bader charges (94 atoms): 469 s on 16 vCPUs (AMD EPYC).", "the phases, bands and saddle relaxed again in r²SCAN, in our DFT code, with steps from PET-MAD (94 atoms): 786 s on 8 vCPUs (AMD EPYC).", "r²SCAN single points in our DFT code, with a search for lower electronic states (94 atoms): 176 s on 16 vCPUs (AMD EPYC).", "the phases, bands and saddle relaxed again in PBEsol, in our DFT code, with steps from PET-MAD (94 atoms): 636 s on 8 vCPUs (AMD EPYC).", "PBEsol single points in our DFT code, with a search for lower electronic states (94 atoms): 52 s on 16 vCPUs (AMD EPYC).", "the phases, bands and saddle relaxed again in LDA, in our DFT code, with steps from PET-MAD (94 atoms): 553 s on 8 vCPUs (AMD EPYC).", "LDA single points in our DFT code, with a search for lower electronic states (94 atoms): 53 s on 16 vCPUs (AMD EPYC).", "HSE06 single points in our DFT code, with a search for lower electronic states (94 atoms): 42 s on one H200."]}